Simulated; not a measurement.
{"material": "amorphous SiO₂/largely crystalline HfO₂ with an oxide layer of Ta, at 10.9×10¹⁴ cations/cm²", "family": "thinner and thicker dipole layers between amorphous silica and largely crystalline hafnia", "design": {"dopant": "Ta", "codopant": null, "share": 50, "cations": 12}, "added_cations_1e14_per_cm2": {"Ta": 10.88}, "method": "Learned potentials made this structure. NEP89 quenched the two films, and PET-MAD relaxed them, and then, with every mass set to 25 u, melted the middle of the stack at 5000 K, held it at 3200 K for 4.5 ps, cooled it to 1400 K in 9 ps and then to 100 K, and relaxed it. r²SCAN at 500 eV (PAW, Γ point, dipole correction) then relaxed it for up to 12 steps, towards 0.12 eV/Å. Atoms tagged 0 stayed where the potentials put them, and those tagged 2 moved as one body. The undoped stacks' and crystalline oxides' values were calculated beforehand in the DFT code, with the same PAW files. A threshold shift is the vacuum step of a blank, which is the same stack with a layer of HfO₂, less this stack's. The blank's layer has as many cations as this one. What HSE06 adds to the blank is taken from a blank with eight. No cell was tested for whether bonds still join the silica to the hafnia.", "check_against_measurements": "At this dose the method failed its check. With La, Al and Y, mean shifts from the blank were 0.37 V off, where predicting no shift gives 0.29, though the three came out in the measured order. From the stack with no layer, which wasn't the check's zero, they were 0.20 V off. The measured values were interpolated or scaled from other doses, and the other elements and quantities are unchecked at this one. Measured with Ta alone, in other stacks: about +0.1 V from a cap of unknown dose (Sato et al., VLSI Symposium 2008).", "limits": "There is no silicon channel, gate metal or fixed charge, and the layer was put at the interface by hand. The potentials have no explicit long-range electrostatics. PET-MAD's energies favour large dipoles more than r²SCAN's do, so it probably exaggerates differences between layers. The slab's free faces can set its gap. The melt's height is fixed by an assumed volume for each oxide, which the added thickness mostly repeats.", "note": "This is one small glass. Its step scatters from glass to glass by 0.6 to 1.2 V, depending on the layer, so only the mean of many is a prediction. A state's shares are as the DFT code divides it among the atoms, and another division would give other shares.", "zero_of_the_shifts": "The blank only adds HfO₂ to HfO₂, which should shift nothing, yet its vacuum step lies 0.41 ± 0.05 V from that of the stack with no layer, for an unknown cause. So the zero of these shifts is unsure by about that much, and those from the blank were mostly more negative than the measured ones. This layer's mean shift is negative from the blank and positive from the stack with no layer, so the calculation doesn't show which way it moves a threshold.", "threshold_shift_of_all_cells_V": {"mean": -0.365, "standard_error": 0.061, "cells": 128, "mean_from_the_stack_with_no_layer": 0.045}, "r2SCAN": {"vacuum_step_hafnia_less_silica_eV": -2.836, "slab_gap_eV": 0.835, "highest_filled_state_shares": {"O": 0.95, "Si": 0.05, "Hf": 0.0, "Ta": 0.0}, "lowest_empty_state_shares": {"O": 0.36, "Si": 0.0, "Hf": 0.02, "Ta": 0.62}, "threshold_shift_V": 0.045, "largest_force_left_eV_per_angstrom": 0.096, "dopants": {"Ta": {"effective_coordination_number": 5.1, "oxygen_bond_angstrom": 1.946, "share_of_its_oxygens_on_Si": 0.21, "share_of_its_oxygens_on_Hf": 0.44}}, "Si_O_Si_bridges": 43, "oxygens_on_one_Si": 10, "O_O_bonds": 0}, "structure_from_the_learned_potentials": {"cell_angstrom": [10.5, 10.5, 31.0], "elements": "O O O O O O Si O O O O Si O Si O O O O O O Si Si O O O Si O O Si Si O O Si O O O Si Si O O O Si O Si O Si O O O O O Si Si Si O O Si Si O Si O Si O Si O O O Si O O O Si O Hf Hf O O Hf O Hf Hf O O Hf O O Hf O O O O O Hf Hf Hf O O O O O O Hf O Hf O O O Hf O Hf O Hf Hf Hf O O Hf O O O O O O Hf O O O O O O O O Hf O O O Hf Hf O O Hf Hf O O O O Ta O Ta O O Ta Ta O O Ta O O O Ta Ta O O O O O Ta O Ta O O O O O O Ta O O Ta O Ta O O O O O", "tags": "011100101001001010101011100101000010110010110100011001110010010011011101122211221122222221111111222122221222111221111121211112221121122121222111111111111111111111111111111111111111111111", "positions_angstrom": [[5.513, 0.102, 5.401], [9.416, 0.87, 9.712], [10.327, 6.819, 11.851], [6.008, 6.914, 10.352], [1.048, 9.253, 6.164], [4.401, 6.578, 8.289], [4.343, 3.469, 9.588], [0.268, 1.223, 5.359], [6.622, 0.425, 14.48], [9.171, 1.807, 7.346], [7.974, 6.078, 5.231], [3.083, 0.914, 14.348], [6.774, 4.021, 6.21], [9.333, 6.546, 7.973], [7.98, 0.479, 12.03], [2.059, 8.61, 8.478], [9.079, 9.054, 10.558], [5.366, 3.629, 8.291], [9.246, 6.638, 9.576], [2.837, 3.448, 8.851], [5.112, 7.669, 9.243], [8.251, 4.642, 6.01], [4.322, 1.936, 10.353], [7.882, 7.345, 11.955], [6.925, 4.996, 12.123], [6.03, 10.327, 8.415], [4.247, 4.987, 6.247], [6.803, 0.036, 9.836], [10.263, 1.562, 8.498], [2.578, 8.974, 9.959], [8.074, 7.434, 7.418], [4.642, 2.486, 5.992], [9.298, 1.867, 5.726], [9.106, 3.44, 5.288], [9.76, 6.653, 17.059], [2.879, 0.58, 5.9], [7.597, 1.182, 13.418], [1.317, 6.44, 11.334], [4.71, 0.629, 7.874], [7.489, 8.835, 5.304], [8.761, 4.487, 14.092], [4.408, 0.924, 6.284], [1.765, 7.874, 10.787], [3.038, 1.379, 11.179], [7.22, 0.104, 7.361], [7.253, 4.223, 13.485], [5.75, 8.758, 8.178], [9.016, 5.047, 7.399], [2.831, 7.26, 6.344], [1.876, 2.531, 11.136], [2.426, 10.486, 10.532], [1.318, 0.357, 6.28], [1.547, 7.996, 7.07], [1.582, 3.562, 9.881], [2.3, 6.284, 12.642], [1.336, 5.098, 10.432], [7.268, 7.373, 5.985], [4.265, 6.544, 6.667], [5.651, 7.016, 13.188], [5.257, 3.793, 6.679], [1.049, 0.831, 7.817], [6.486, 6.546, 11.853], [5.643, 7.14, 6.025], [7.098, 10.354, 5.749], [7.005, 2.664, 13.233], [4.138, 8.618, 10.117], [0.276, 7.023, 7.353], [8.306, 10.487, 10.5], [4.484, 4.561, 10.71], [0.274, 2.988, 9.116], [8.124, 0.929, 5.087], [9.133, 7.484, 10.967], [2.184, 4.637, 22.119], [0.428, 1.786, 25.482], [0.429, 7.041, 25.48], [5.681, 2.939, 25.903], [9.23, 3.39, 18.841], [2.311, 3.323, 20.341], [9.182, 8.191, 25.905], [9.18, 9.626, 24.376], [0.677, 0.823, 21.776], [9.078, 1.782, 22.009], [2.174, 8.189, 25.906], [7.428, 7.042, 25.485], [7.428, 0.537, 23.895], [3.928, 0.537, 23.893], [2.179, 4.375, 24.383], [5.679, 8.19, 25.913], [9.179, 5.748, 25.854], [5.672, 1.857, 22.008], [7.342, 7.34, 20.185], [1.302, 8.37, 17.991], [5.706, 8.551, 20.581], [0.513, 10.219, 18.465], [7.365, 0.63, 21.774], [9.519, 4.546, 22.105], [7.432, 3.263, 24.089], [3.929, 5.788, 23.898], [0.432, 5.78, 23.901], [5.645, 7.199, 22.12], [0.43, 3.254, 24.091], [3.928, 7.039, 25.485], [5.676, 0.499, 25.85], [2.178, 9.624, 24.375], [1.956, 0.519, 19.733], [0.429, 8.504, 24.082], [2.181, 5.747, 25.855], [5.68, 4.38, 24.379], [8.915, 9.722, 22.286], [3.89, 0.658, 21.776], [4.013, 7.31, 15.311], [5.678, 9.627, 24.381], [9.182, 4.377, 24.382], [7.414, 6.125, 21.858], [5.587, 4.645, 22.254], [7.297, 9.836, 20.238], [0.61, 6.112, 21.694], [4.027, 4.618, 20.19], [2.177, 2.936, 25.911], [0.911, 4.797, 17.102], [3.929, 3.262, 24.094], [9.215, 7.106, 21.993], [10.459, 7.169, 19.855], [3.876, 6.078, 21.761], [0.298, 3.029, 15.464], [9.178, 0.496, 25.849], [3.93, 8.51, 24.096], [0.428, 0.53, 23.897], [1.302, 5.165, 19.731], [5.615, 9.83, 22.238], [7.428, 5.789, 23.901], [2.851, 6.707, 17.679], [5.718, 3.368, 20.674], [9.179, 2.938, 25.908], [5.677, 5.748, 25.853], [8.273, 4.264, 16.648], [7.429, 1.793, 25.478], [8.984, 8.598, 20.538], [7.428, 8.511, 24.094], [2.177, 0.494, 25.847], [3.928, 1.789, 25.479], [4.662, 5.702, 18.373], [2.192, 10.02, 22.264], [7.507, 4.522, 20.675], [4.359, 10.062, 19.983], [7.036, 9.353, 16.723], [2.224, 6.511, 14.464], [9.037, 1.352, 14.188], [9.064, 3.224, 20.768], [4.554, 9.43, 17.435], [2.694, 4.865, 15.049], [7.591, 3.084, 17.938], [3.57, 0.669, 18.577], [7.236, 1.565, 16.91], [1.477, 0.497, 14.517], [2.41, 3.501, 16.529], [4.129, 10.408, 15.105], [3.371, 1.079, 12.773], [6.084, 4.026, 18.582], [2.953, 8.51, 16.766], [8.698, 8.394, 16.576], [6.228, 4.804, 14.665], [5.805, 6.518, 17.026], [7.394, 2.136, 20.046], [4.463, 7.098, 19.864], [0.376, 6.071, 14.712], [5.821, 0.223, 16.231], [9.72, 9.58, 15.608], [9.863, 4.746, 15.636], [2.381, 2.038, 21.952], [2.235, 7.19, 21.798], [10.255, 1.086, 17.235], [10.235, 10.248, 20.295], [7.662, 7.284, 15.285], [3.086, 2.262, 15.271], [0.856, 6.437, 18.305], [4.073, 2.075, 20.026], [2.307, 2.526, 18.198], [10.398, 1.0, 15.372], [2.293, 10.397, 17.252], [5.912, 6.599, 15.09], [0.406, 2.631, 20.577], [1.79, 8.268, 15.315], [9.218, 8.989, 18.308], [3.875, 4.318, 17.212], [4.822, 1.451, 17.376]]}, "structure_after_r2SCAN": {"cell_angstrom": [10.5, 10.5, 31.0], "elements": "O O O O O O Si O O O O Si O Si O O O O O O Si Si O O O Si O O Si Si O O Si O O O Si Si O O O Si O Si O Si O O O O O Si Si Si O O Si Si O Si O Si O Si O O O Si O O O Si O Hf Hf O O Hf O Hf Hf O O Hf O O Hf O O O O O Hf Hf Hf O O O O O O Hf O Hf O O O Hf O Hf O Hf Hf Hf O O Hf O O O O O O Hf O O O O O O O O Hf O O O Hf Hf O O Hf Hf O O O O Ta O Ta O O Ta Ta O O Ta O O O Ta Ta O O O O O Ta O Ta O O O O O O Ta O O Ta O Ta O O O O O", "tags": "011100101001001010101011100101000010110010110100011001110010010011011101122211221122222221111111222122221222111221111121211112221121122121222111111111111111111111111111111111111111111111", "positions_angstrom": [[5.513, 0.102, 5.401], [9.453, 0.76, 9.676], [10.354, 6.794, 11.828], [6.115, 6.886, 10.208], [1.048, 9.253, 6.164], [4.401, 6.578, 8.289], [4.36, 3.55, 9.598], [0.268, 1.223, 5.359], [6.451, 0.107, 14.187], [9.171, 1.807, 7.346], [7.974, 6.078, 5.231], [3.032, 0.447, 14.092], [6.774, 4.021, 6.21], [9.333, 6.546, 7.973], [8.106, 0.154, 11.974], [2.059, 8.61, 8.478], [9.022, 8.87, 10.41], [5.366, 3.629, 8.291], [9.264, 6.481, 9.571], [2.837, 3.448, 8.851], [5.124, 7.661, 9.215], [8.251, 4.642, 6.01], [4.361, 1.994, 10.332], [7.864, 7.088, 11.911], [7.01, 4.722, 11.842], [6.03, 10.327, 8.415], [4.247, 4.987, 6.247], [6.808, 0.015, 9.833], [10.263, 1.562, 8.498], [2.603, 8.964, 9.935], [8.074, 7.434, 7.418], [4.642, 2.486, 5.992], [9.298, 1.867, 5.726], [9.106, 3.44, 5.288], [9.751, 6.178, 16.752], [2.879, 0.58, 5.9], [7.527, 0.881, 13.252], [1.309, 6.425, 11.214], [4.71, 0.629, 7.874], [7.489, 8.835, 5.304], [8.753, 4.043, 13.795], [4.408, 0.924, 6.284], [1.766, 7.9, 10.799], [3.076, 1.365, 11.072], [7.22, 0.104, 7.361], [7.241, 3.873, 13.166], [5.75, 8.758, 8.178], [9.016, 5.047, 7.399], [2.831, 7.26, 6.344], [1.912, 2.524, 11.126], [2.447, 10.505, 10.39], [1.318, 0.357, 6.28], [1.547, 7.996, 7.07], [1.582, 3.544, 9.858], [2.368, 6.094, 12.432], [1.283, 5.098, 10.31], [7.268, 7.373, 5.985], [4.265, 6.544, 6.667], [5.621, 6.649, 13.002], [5.257, 3.793, 6.679], [1.049, 0.831, 7.817], [6.477, 6.26, 11.64], [5.643, 7.14, 6.025], [7.098, 10.354, 5.749], [6.936, 2.328, 12.914], [4.151, 8.563, 10.145], [0.276, 7.023, 7.353], [8.338, 10.338, 10.39], [4.526, 4.664, 10.68], [0.249, 2.96, 9.156], [8.124, 0.929, 5.087], [9.103, 7.34, 10.934], [2.129, 4.067, 21.788], [0.368, 1.19, 25.138], [0.369, 6.445, 25.136], [5.621, 2.344, 25.559], [9.192, 2.873, 18.546], [2.252, 2.756, 19.994], [9.122, 7.595, 25.561], [9.119, 9.03, 24.032], [0.647, 0.271, 21.442], [9.025, 1.186, 21.68], [2.114, 7.593, 25.562], [7.368, 6.447, 25.141], [7.368, -0.059, 23.551], [3.868, -0.059, 23.549], [2.119, 3.78, 24.039], [5.619, 7.595, 25.568], [9.119, 5.153, 25.509], [5.635, 1.296, 21.683], [7.264, 6.773, 19.856], [1.307, 7.864, 17.798], [5.628, 7.986, 20.249], [0.465, 9.708, 18.154], [7.308, 0.053, 21.427], [9.486, 3.959, 21.787], [7.372, 2.667, 23.744], [3.869, 5.192, 23.554], [0.372, 5.184, 23.556], [5.57, 6.64, 21.799], [0.37, 2.658, 23.747], [3.868, 6.443, 25.14], [5.616, -0.097, 25.506], [2.118, 9.028, 24.031], [1.886, 0.056, 19.4], [0.368, 7.908, 23.738], [2.121, 5.151, 25.51], [5.62, 3.784, 24.035], [8.814, 9.124, 21.94], [3.841, 0.104, 21.455], [3.988, 6.84, 15.114], [5.618, 9.032, 24.037], [9.122, 3.782, 24.038], [7.336, 5.572, 21.528], [5.513, 4.079, 21.913], [7.222, 9.279, 19.876], [0.543, 5.542, 21.358], [3.975, 4.051, 19.848], [2.117, 2.34, 25.567], [0.869, 4.302, 16.827], [3.869, 2.666, 23.75], [9.14, 6.526, 21.664], [10.371, 6.612, 19.536], [3.802, 5.505, 21.424], [0.324, 2.584, 15.16], [9.118, -0.1, 25.505], [3.87, 7.915, 23.752], [0.368, -0.066, 23.553], [1.259, 4.627, 19.426], [5.565, 9.259, 21.902], [7.368, 5.194, 23.557], [2.798, 6.167, 17.377], [5.664, 2.805, 20.343], [9.119, 2.343, 25.564], [5.617, 5.153, 25.509], [8.258, 3.737, 16.347], [7.369, 1.197, 25.134], [8.913, 8.029, 20.197], [7.368, 7.915, 23.75], [2.117, -0.102, 25.503], [3.868, 1.193, 25.135], [4.653, 5.161, 18.043], [2.147, 9.456, 21.916], [7.458, 3.946, 20.391], [4.27, 9.5, 19.685], [6.96, 8.808, 16.287], [2.228, 6.06, 14.236], [8.846, 1.058, 14.213], [9.017, 2.648, 20.455], [4.511, 8.955, 17.195], [2.668, 4.36, 14.721], [7.568, 2.558, 17.627], [3.536, 0.138, 18.268], [7.196, 1.002, 16.657], [1.422, 0.032, 14.156], [2.372, 3.05, 16.225], [4.038, 9.887, 14.838], [3.44, 0.867, 12.61], [6.068, 3.508, 18.275], [2.918, 8.006, 16.518], [8.68, 7.908, 16.224], [6.212, 4.392, 14.372], [5.836, 6.051, 16.797], [7.35, 1.578, 19.713], [4.38, 6.54, 19.555], [0.374, 5.594, 14.431], [5.761, -0.257, 15.93], [9.705, 9.123, 15.299], [9.842, 4.282, 15.322], [2.341, 1.479, 21.631], [2.159, 6.616, 21.498], [10.25, 0.631, 16.944], [10.223, 9.642, 19.994], [7.726, 6.717, 14.984], [3.028, 1.726, 15.096], [0.823, 5.922, 18.011], [4.037, 1.512, 19.719], [2.287, 2.09, 17.912], [10.377, 0.564, 15.093], [2.236, 9.901, 16.954], [5.918, 6.163, 14.839], [0.356, 2.062, 20.264], [1.732, 7.79, 15.103], [9.151, 8.497, 17.971], [3.902, 3.826, 16.84], [4.765, 0.961, 17.083]]}, "run_times": ["melt and quench of 2 cells with the learned potential PET-MAD, 64 runs (186 atoms): 2,757 to 5,511 s each on 4 vCPUs (AMD EPYC, Intel Xeon).", "r²SCAN relaxation, 128 runs (186 atoms): 140 to 1,916 s each on 16 vCPUs (AMD EPYC, Intel Xeon).", "HSE06 single point, 4 runs (186 atoms): 699 to 1,373 s each on 16 vCPUs (AMD EPYC, Intel Xeon)."]}